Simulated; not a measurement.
{"formula": "KIr(HF2)F4", "space_group": "P1", "property": "refractive index and optical absorption", "method": {"name": "r²SCAN by independent particles, moved to HSE06's gap, without excitons, local fields, phonons or spin–orbit coupling", "program": "dft", "known_error": "We have no test on magnets, and in our tests on 54 other crystals with direct gaps over 1.2 eV, it missed the refractive index measured below the gap by 3% on average."}, "notes": ["Spin–orbit coupling, which is left out, may change the gap and this spectrum.", "The onsets share the error of HSE06's gap. In our one test on a magnet of a 4d or 5d metal HSE06's gap was about 2 eV wider than the measured one, and in 44 magnetic insulators of 3d metals it missed by 0.7 eV on average.", "Coordinates of k are in the reciprocal axes of the conventional cell.", "The remaining notes are on the crystal's structure and ground state.", "With spin–orbit coupling a gap in r²SCAN is usually too narrow, so it needn't be nearer the real one than the gap without.", "The magnetic orders were compared without spin–orbit coupling, which is strong on Ir, and can change which is lowest.", "r²SCAN can choose the wrong magnetic order, or give one to a crystal that really has none."], "caution": "Some of these results are doubtful; see the notes after them.", "values": {"refractive_index_at_long_wavelengths": 1.54, "electronic_permittivity": 2.38, "refractive_index_at_589_nm": 1.57, "refractive_index_at_589_nm_by_polarisation": {"at 51° from c": 1.49, "at 22° from a": 1.6, "at 40° from c": 1.61}, "birefringence_at_long_wavelengths": 0.112, "birefringence_at_589_nm": 0.121, "abbe_number": null, "onset_of_direct_absorption_at_1_per_μm_eV": 2.5, "onset_above_band_gap_eV": 0.02, "onset_of_direct_absorption_at_10_per_μm_eV": 5.6, "direct_absorption_at_589_nm_per_μm": 0, "efficiency_of_an_ideal_solar_cell_0.5_μm_thick_by_direct_absorption_percent": 5.1}, "structure": {"cell": {"a": 5.006, "b": 5.476, "c": 5.393, "alpha": 91.67, "beta": 95.72, "gamma": 118.59}, "sites": [["K", "1a", 0, 0, 0], ["Ir", "1a", 0.8174, 0.3827, 0.5447], ["H", "1a", 0.3195, 0.8748, 0.5397], ["F", "1a", 0.1442, 0.711, 0.3981], ["F", "1a", 0.4952, 0.0538, 0.6903], ["F", "1a", 0.5778, 0.2533, 0.2212], ["F", "1a", 0.6341, 0.6053, 0.627], ["F", "1a", 1.0064, 0.1591, 0.4742], ["F", "1a", 1.062, 0.5101, 0.8673]], "relaxed_in": "r²SCAN", "starting_structure": "a calculated one from the Alexandria database"}, "ground_state": {"method": "r²SCAN", "program": "dft", "energy_above_hull_meV_per_atom": 27, "magnetic_order": "ferromagnetic", "kind_of_order_is_decided_in_this_method": false}, "notes_on_the_results": {"notes": ["Every transition is moved up by 1.59 eV, which makes the least direct gap 2.47 eV, as in HSE06. That is also its band gap.", "The transition across r²SCAN's least direct gap, at the zone-boundary point k = (−0.5, 0.5, 0.5), is forbidden or nearly so: its Kane energy 2|p|²/m is under 0.01 eV. No transition at that point up to 3.0 eV higher has a mean Kane energy of 1 eV.", "Some polarisation reaches 1 per μm at 2.48 eV, and each has done so by 4.72 eV. But they don't all reach it at once until 7.70 eV.", "Up to 9 eV, the mean ε₂, smoothed by 0.1 eV, has peaks of 0.23 at 4.9 eV, 2.9 at 6.0 eV, 0.22 at 6.9 eV and 0.79 at 8.1 eV.", "The mean index rises by 0.0174 from 656 to 486 nm, for an Abbe number of 32.6, which doesn't count, since the crystal absorbs at or near those wavelengths.", "Sunlight (AM1.5G) offers 6.5 mA/cm² above the band gap of 2.47 eV, of which a film 500 nm thick on a mirror, with no reflection at its front, absorbs 2.6. With only the radiative loss of a perfect absorber with that gap, a film's efficiency would be 5.1%. That is as uncertain as the absorption near the edge.", "The shift exceeds the gap that it corrects, so the strength of the absorption near the edge is uncertain. Where that absorption is strong, the index is uncertain too, even at long wavelengths. In a magnet one shift for all transitions is crude, and those within an ion's own shell, which colour many such crystals, are missing. If p, d or f levels of Ir form a band edge, spin–orbit coupling mixes them, which can brighten a weak or forbidden transition, though not one that parity forbids, and can shrink the spread between polarisations.", "The remaining notes are on the crystal's structure and ground state.", "The crystal's relaxation moved far from the starting structure.", "The magnetic order is undecided, since the lowest states are too close to rank with confidence.", "The gap depends on the order: in r²SCAN and on the same k-points, another state, with opposed spins and no net moment, has a gap that is 0.08 eV wider.", "Without a U, the gap in r²SCAN of a compound with moments on an open d shell can be several times too narrow."]}, "run_times": {"this_property": ["HSE06 single point with band energies (9 atoms, 60 k-points, bands at 8 k-points, spin-polarised): 47 s on 16 vCPUs (Intel Xeon).", "r²SCAN single point with independent-particle optics (9 atoms, 384 k-points, 68 bands, k·p interpolation between the k-points, spin-polarised): 58 s on 16 vCPUs (Intel Xeon).", "r²SCAN single point with independent-particle optics (9 atoms, 384 k-points, 1 k-point for the optics, 18 empty bands, spin-polarised): 36 s on 16 vCPUs (AMD EPYC).", "Together these used 38 vCPU-minutes."]}}